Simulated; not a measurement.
{"formula": "GaAl3O6", "space_group": "R-3", "property": "core-level binding energy in X-ray photoemission", "of": {"line": "Al 2p3/2"}, "method": {"name": "HSE06 without the valence electrons' spin–orbit coupling, with a core electron taken out of one atom in a supercell of 80 atoms, and the valence electrons relaxed (ΔSCF)", "program": "dft", "known_error": "In our tests without moments, this calculation in HSE06 missed 25 measured lines of B to Ti by 0.45 eV on average, mostly on the low side."}, "notes": ["The hole leaves the supercell charged. The DFT code adds 0.71 eV for its periodic images, with the electrons' permittivity of 3.2 to 3.3 that it gives in r²SCAN.", "Counted from the valence band's top, an energy tells as much of that top as of the atom's charge, and a spectrum that is counted from the Fermi level would lie higher.", "The sites of Al are numbered as the structure lists them, and a value without a site is the mean over its atoms.", "The energies are the calculation's own, with no measured line to set their scale. In the supercell, the DFT code's search for a lower state of the electrons was off. Satellites, vibrations and surfaces are left out.", "The remaining notes are on the crystal's structure and ground state.", "The gap in r²SCAN is typically 20 to 30% too narrow, by our tests."], "structure": {"cell": {"a": 4.816, "c": 26.233}, "sites": [["Ga", "6c", 0, 0, 0.0722], ["Al", "6c", 0, 0, 0.1751], ["Al", "6c", 0, 0, 0.3246], ["Al", "6c", 0, 0, 0.4272], ["O", "18f", 0.0011, 0.3114, 0.1259], ["O", "18f", 0.0115, 0.7051, 0.3746]], "relaxed_in": "r²SCAN", "starting_structure": "an ordered model of a disordered alloy, made by putting other elements into a structure from the Materials Project or the Crystallography Open Database and relaxing it with the learned potential PET-OMat"}, "values": {"binding_energy_from_the_valence_band_top_eV": 70.9, "binding_energy_from_the_valence_band_top_by_site_eV": {"Al1": 70.83, "Al2": 70.84, "Al3": 71.02}, "counted_from": "the valence band's top"}, "ground_state": {"method": "r²SCAN", "program": "dft", "energy_above_hull_meV_per_atom": 13, "magnetic_order": "none"}, "notes_on_the_results": {"notes": ["The same calculation in plain r²SCAN gives a mean of 73.28 eV. Part of that difference is the core's own, and alike in all of the element's crystals."]}, "run_times": {"this_property": ["HSE06 single point (20 atoms, 36 k-points): 10 s on 16 vCPUs (AMD EPYC).", "r²SCAN DFPT permittivity and Born charges with their ground state (20 atoms, 50 k-points, 50-point k-mesh for the density and further k-points of its own for the field's response): 8 s on 16 vCPUs (AMD EPYC).", "pydefect, image-charge correction: 2 s on 4 vCPUs (AMD EPYC).", "HSE06 ΔSCF core-level binding energy from a ground state and a spin-polarised core-hole run, 3 runs (80 atoms, 9 k-points): 11 to 13 min each on 16 vCPUs (AMD EPYC), summing to 36 min.", "r²SCAN single point (20 atoms, 36 k-points): 3 s on 4 vCPUs (AMD EPYC).", "r²SCAN ΔSCF core-level binding energy from a ground state and a spin-polarised core-hole run, 3 runs (80 atoms, 9 k-points): 35 to 46 s each on 16 vCPUs (AMD EPYC), summing to 2.0 min.", "Together these used 10 vCPU-hours."]}}